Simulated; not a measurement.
{"fragment": "Ta(CH3)3(NH)Cl2", "formula": "TaC3H10NCl2", "face": "ε-TaN(10-11)", "about": "Part of a network of reactions for the thermal atomic layer deposition of TaN on itself. The slab was cut from the crystal at rev-vdW-DF2's lattice (a = 5.210, c = 2.913 Å), and is 9.2 Å thick, with its lowest 58% of atoms held and N outermost. In rev-vdW-DF2 it had the lowest surface energy of 12 endings with the film's own formula, of 4 low-index faces that aren't polar, each in its smallest cell. In rev-vdW-DF2's tests of this slab with Cl, CO and an adatom, a finer k-mesh than the energies' moved an energy of adsorption by up to 0.02 eV (0.7%), a wider cell (where the site was the same) by 0.006 eV (0.3%), and more held layers by 0.03 eV (1.1%), where the percentages are of those energies' mean size. Vibrations are taken on a rigid slab, so by the reduced mass the stretch of a bond to one of its N, other than H's, can be a quarter or more too low. The film is taken to be this form of the crystal, though it may grow in another, or be amorphous.", "method": "Plane-wave PAW DFT. rev-vdW-DF2 made the structures and vibrations, from starts that learned potentials proposed, and r²SCAN+rVV10, optB88-vdW and RPBE are single points on those structures. optB88-vdW is close kin to rev-vdW-DF2, so their agreement shows little, and RPBE has no dispersion, so it binds large fragments too weakly. A star marks what is adsorbed. Each fragment is alone in its cell on a clean face, where a film that grows is crowded and rough. Energies are electronic, with no zero-point energy unless they say so. The slab is Ta48N48, with its lowest 56 atoms held, in a cell of 1.12 nm² by 27.5 Å, with a dipole correction. Its k-mesh is 2×2 shifted for structures and 3×3 shifted for energies, which are extrapolated from a Gaussian smearing of 0.2 eV. Each energy had a search for lower electronic states. rev-vdW-DF2's also tested for a magnet, and the other methods have spin only where it found one. Free molecules and solids were relaxed in rev-vdW-DF2 too, in cells and meshes of their own, and each method has one cutoff for them and the slab. Atoms count as bonded within 1.22 times the sum of their covalent radii plus 0.1 Å, and hollows of different stacking aren't told apart. Wavenumbers are with the slab held still, so by the reduced mass the stretch of a bond to one of its atoms is too low, by up to about half where that atom is much the lighter.", "search": "The learned potential PET-MAD relaxed 112 starts, which were made by docking it at random sites. It then tried 96 changes to the lowest. Another learned potential relaxed 144 more starts. DFT relaxed 6 of the proposed structures. Its state came from none of those searches' starts, but from a second search or a saddle's descent.", "known_errors": ["Against 9 binding energies of H, O and small molecules on Ru, Rh and Ir, derived from measurements, the mean absolute error was 0.33 eV (29% of the mean size) in rev-vdW-DF2, 0.49 (43%) in r²SCAN+rVV10, 0.33 (29%) in optB88-vdW and 0.29 (25%) in RPBE. In rev-vdW-DF2, all of them were too strong. RPBE's error is mostly that of NH₃ and two alkanes, which it binds too weakly or not at all. In rev-vdW-DF2, 7 differences between them of over 0.2 eV (0.61 on average) were 25% off, and 100% had the right sign. So rev-vdW-DF2 missed our pass mark (0.2 eV and 25%, with differences under 50% off and 85% right in sign). Trends between faces are barely tested. No measured case had a halogen, a precursor or a large ligand, or was on Mo or a compound.", "In all 26 whole reactions that were checked against tabulated enthalpies (of metal halides, carbonyls and RuO₄), all four methods put the way from the gaseous precursor to the film too far uphill, by a mean 1.6 to 1.9 eV a molecule (47% to 57% of the mean size). Their spread doesn't show this error, and how it's shared among the steps is unknown.", "A random 75 early fragments were searched again, about three times as hard and from another seed. In rev-vdW-DF2 that found a state over 0.1 eV lower (3% of a mean formation energy) in 6 of them, by at most 0.8 eV. The larger ones among them had had about 50 to 65 starts on PET-MAD, where later ones have 112."], "first_starts_that_became_something_else_on_PET-MAD": {"Ta(CH3)2(NH)Cl* + CH3* + Cl*": 41, "Ta(CH3)3(NH)Cl* + Cl*": 20, "Ta(CH3)3(NH)* + 2 Cl*": 12, "Ta(CH3)2(NH)Cl2* + CH3*": 10, "others": 19}, "formation_energy_eV": {"reaction": "Ta(solid) + 3 CH4(g) + 2 HCl(g) + NH3(g) → Ta(CH3)3(NH)Cl2* + 3.5 H2(g)", "rev-vdW-DF2": -3.07, "r²SCAN+rVV10": -3.61, "optB88-vdW": -3.47, "RPBE": -0.39, "range": "3.22 eV, 122% of their mean size (0.54 eV without RPBE)", "signs": "agree"}, "in_rev-vdW-DF2": {"bonded": "Ta to 4 Ta; C to 1 Ta (×2); H to 1 Ta (×2); Cl to 1 Ta; N to 2 Ta", "bonds_to_the_slab_Å": {"Ta1–Ta(s)": [3.23, 3.31, 3.37, 3.6], "C6–Ta(s)": [2.28], "H7–Ta(s)": [2.26], "C10–Ta(s)": [2.6], "H12–Ta(s)": [2.25], "Cl14–Ta(s)": [2.47], "N16–Ta(s)": [2.11, 2.16]}, "own_bonds_Å": {"Ta1–C2": 2.2, "Ta1–C6": 2.37, "Ta1–C10": 2.27, "Ta1–Cl14": 2.87, "Ta1–Cl15": 2.38, "Ta1–N16": 2.05}, "bader_charge_e": -1.51, "bader_charges_e": {"Ta1": 2.09, "C2": -0.39, "C6": -0.6, "C10": -0.51, "Cl14": -0.6, "Cl15": -0.58, "N16": -1.41}, "work_function_eV": {"clean": 4.28, "with_it": 4.67}, "d_band_centre_of_the_bonded_atoms_when_clean_eV": 0.9, "largest_move_of_a_slab_atom_Å": 0.2, "wavenumbers_cm-1": "15 61 71 82 100 109 125 172 196 227 246 271 285 295 304 328 354 366 411 449 457 472 489 521 595 612 643 676 707 709 730 982 1172 1184 1230 1351 1357 1375 1384 1397 1419 2719 2725 2881 2911 2949 2985 2999 3035 3049 3273", "poses_and_their_eV_above_it_on_the_structures_mesh": [["Ta to 4 Ta; C to 1 Ta (×2); H to 1 Ta (×2); Cl to 1 Ta; N to 2 Ta", 0.0], ["Ta to 4 Ta; C to 1 Ta (×2); H to 1 Ta; Cl to 1 Ta; N to 2 Ta", 0.08], ["Ta to 1 Ta; Cl to 2 Ta; Cl to 1 Ta; N to 2 Ta", 0.24]], "structure_Å": "Ta1 0.00 0.00 1.83; C2 -0.58 0.53 3.88; H3 -1.57 1.00 4.01; H4 0.19 1.20 4.29; H5 -0.55 -0.40 4.48; C6 -0.25 -2.36 1.77; H7 0.59 -3.09 1.63; H8 -0.27 -2.27 2.87; H9 -1.22 -2.85 1.52; C10 -2.24 -0.37 1.83; H11 -2.25 -1.13 2.63; H12 -2.90 -0.87 1.08; H13 -2.79 0.51 2.19; Cl14 -0.89 2.72 1.85; Cl15 2.02 -0.63 2.93; N16 1.12 1.21 0.61; H17 1.95 1.51 1.14; Ta(s) 1.46 0.19 -1.21; Ta(s) -1.99 0.16 -0.70; Ta(s) 0.18 -2.38 -0.47; Ta(s) 0.11 2.83 -0.40"}, "doubts": ["Some of these results are doubtful; see the notes after them."], "notes_on_the_results": {"doubts": ["In DFT 3 of its 6 starts didn't stay whole, and the lowest of those became Ta(CH3)3(NH)Cl* + Cl*, so this minimum may be a high and short-lived one, whose energy is no guide to how strongly the face binds it."]}, "run_times": ["a search for a fragment's poses with the learned potential PET-MAD (113 atoms): 1,268 s on 16 vCPUs (Intel Xeon).", "relaxations with a learned potential, and not DFT (113 atoms): 46 s on one shared H100.", "rev-vdW-DF2 relaxation of a slab, 7 runs (96 to 113 atoms): 72 to 1,330 s each on 16 vCPUs (AMD EPYC, Intel Xeon).", "rev-vdW-DF2 single point on a slab, with a search for lower electronic states, 2 runs (96 atoms): 88 to 674 s each on 16 vCPUs (AMD EPYC, Intel Xeon).", "r²SCAN+rVV10 single point on a slab, with a search for lower electronic states, 2 runs (96 to 113 atoms): 280 to 379 s each on 16 vCPUs (AMD EPYC).", "optB88-vdW single point on a slab, with a search for lower electronic states, 2 runs (96 to 113 atoms): 115 to 127 s each on 16 vCPUs (Intel Xeon).", "RPBE single point on a slab, with a search for lower electronic states, 2 runs (96 to 113 atoms): 103 to 169 s each on 16 vCPUs (AMD EPYC, Intel Xeon).", "a run of the DFT code that needed more memory (113 atoms): 646 s on 16 vCPUs (AMD EPYC).", "rev-vdW-DF2 single point on a slab, with a search for lower electronic states (113 atoms): 1,013 s on 32 vCPUs (Intel Xeon).", "rev-vdW-DF2 force constants of an adsorbate by finite differences in the DFT code, 3 runs (113 atoms): 1,143 to 2,504 s each on 16 vCPUs (AMD EPYC, Intel Xeon)."]}